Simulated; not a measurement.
{"formula": "CuS", "space_group": "P6_3/mmc", "property": "the optical frequencies, with the atoms that move in each", "method": {"name": "lattice dynamics at Γ, starting from the crystal as relaxed in PBEsol", "program": "our DFT code", "run_in": "PBEsol", "as_run": ["Our DFT code calculated the vibrations at Γ by perturbation theory in PBEsol, for the relaxed crystal."], "in_general": "The harmonic frequencies at the zone centre of the primitive cell are calculated in the ground state's own method and magnetic order, for a metal or an insulator. They leave out the longitudinal shift, anharmonicity and the rest of the zone, so they can't show that a crystal is stable. Against 15 or more crystals' measurements, r²SCAN's and HSE06's highest frequency was typically 2 or 3% off, more if soft. Our DFT code gives the force constants, or VASP the forces on displaced atoms, from which our own scripts take them. The scripts impose the crystal's symmetry and the acoustic sum rule, and find the modes."}, "notes": ["Our DFT code calculated the vibrations at Γ by perturbation theory in PBEsol, for the relaxed crystal."], "caution": "Some of these results are doubtful; see the notes after them.", "structure": {"cell": {"a": 3.739, "c": 16.178}, "sites": [["Cu", "2c", "1/3", "2/3", 0.25], ["Cu", "4f", "1/3", "2/3", 0.6074], ["S", "2d", "1/3", "2/3", 0.75], ["S", "4e", 0, 0, 0.0651]], "relaxed_in": "PBEsol", "starting_structure": "a measured one from the Crystallography Open Database"}, "values": {"lowest_optical_vibration_at_Γ_in_cm⁻¹": -37, "highest_vibration_at_Γ_without_the_longitudinal_shift_in_cm⁻¹": 447}, "notes_on_the_results": {"notes": ["Optical vibrations at Γ in cm⁻¹, each with the element that has the largest share of its kinetic energy: 37i (91% Cu), 33i (98% Cu), 29i (×2, 68% Cu), 27i (×2, 69% Cu), 24 (×2, 68% Cu), 64 (×2, 76% Cu), 65 (×2, 77% Cu), 107 (86% Cu), 120 (75% Cu), 154 (100% Cu), 207 (66% S), 218 (75% S), 255 (×2, 68% S), 255 (×2, 68% S), 275 (×2, 77% S), 276 (×2, 77% S), 282 (84% S), 291 (92% S), 373 (×2, 67% S), 374 (×2, 67% S), 444 (100% S), 447 (100% S).", "The lowest frequency is too near zero to tell whether the crystal would distort, since for such a vibration a real one under 38 cm⁻¹ can't be told from an imaginary one.", "By site, the lowest vibration's kinetic energy is 77% Cu1 and 15% Cu2.", "With an imaginary vibration, no element's frequency in step with its copies is given, nor the root mean square of all."], "on_the_method": {"caveats": ["The lowest frequency is too near zero to tell whether the crystal would distort, since for such a vibration a real one under 38 cm⁻¹ can't be told from an imaginary one."]}}, "run_times": {"this_calculation": ["Our DFT code, PBEsol DFPT Γ-point phonons with their ground state (12 atoms, 507 k-points): 1.7 min on 16 vCPUs (AMD EPYC)."]}}